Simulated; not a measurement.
{"material": "amorphous SiO₂/largely crystalline HfO₂ with an oxide layer of 75% Sc and 25% Ba", "family": "dipole layers between amorphous silica and largely crystalline hafnia", "design": {"dopant": "Ba", "codopant": "Sc", "share": 75}, "added_cations_1e14_per_cm2": {"Ba": 1.81, "Sc": 5.44}, "method": "Learned potentials made this structure. NEP89 quenched the two films, and PET-MAD relaxed them, and then, with every mass set to 25 u, melted the middle of the stack at 5000 K, held it at 3200 K for 4.5 ps, cooled it to 1400 K in 9 ps and then to 100 K, and relaxed it. r²SCAN at 500 eV (PAW, Γ point, dipole correction) then relaxed it for up to 12 steps, towards 0.12 eV/Å. Atoms tagged 0 stayed where the potentials put them, and those tagged 2 moved as one body. The undoped stacks' and crystalline oxides' values were calculated beforehand in the DFT code, with the same PAW files. A threshold shift is the vacuum step of a blank, which is the same stack with a layer of HfO₂, less this stack's.", "check_against_measurements": "This method missed its check: for six elements, differences between mean shifts were 0.32 V off, where 0.25 was allowed and predicting no change gives 0.44. That supports a large change's direction, and not its size. The other quantities are unchecked. No measured shift was compared for Ba. Measured with Sc alone, in other stacks: −0.05 V for a whole film of its oxide, with fixed charge taken out (Adachi et al., ECS Transactions 11(4), 157, 2007).", "limits": "There is no silicon channel, gate metal or fixed charge, and the layer was put at the interface by hand. The potentials have no explicit long-range electrostatics. PET-MAD's energies favour large dipoles more than r²SCAN's do, so it probably exaggerates differences between layers. The slab's free faces can set its gap. The melt's height is fixed by an assumed volume for each oxide, which the added thickness mostly repeats.", "note": "This is one small glass. Its step scatters from glass to glass by 0.6 to 1.2 V, depending on the layer, so only the mean of many is a prediction. A state's shares are as the DFT code divides it among the atoms, and another division would give other shares.", "zero_of_the_shifts": "The blank only adds HfO₂ to HfO₂, which should shift nothing, yet its vacuum step lies 0.26 ± 0.05 V from that of the stack with no layer, for an unknown cause. So the zero of these shifts is unsure by about that much, and those from the blank were mostly more negative than the measured ones.", "threshold_shift_of_all_cells_V": {"mean": -0.555, "standard_error": 0.081, "cells": 128, "mean_from_the_stack_with_no_layer": -0.291}, "r2SCAN": {"vacuum_step_hafnia_less_silica_eV": -1.515, "slab_gap_eV": 4.367, "highest_filled_state_shares": {"O": 0.94, "Si": 0.0, "Hf": 0.05, "Sc": 0.01, "Ba": 0.0}, "lowest_empty_state_shares": {"O": 0.39, "Si": 0.0, "Hf": 0.61, "Sc": 0.0, "Ba": 0.0}, "threshold_shift_V": -0.078, "largest_force_left_eV_per_angstrom": 0.258, "dopants": {"Ba": {"effective_coordination_number": 4.17, "oxygen_bond_angstrom": 2.657, "share_of_its_oxygens_on_Si": 0.62, "share_of_its_oxygens_on_Hf": 0.38}, "Sc": {"effective_coordination_number": 5.12, "oxygen_bond_angstrom": 2.07, "share_of_its_oxygens_on_Si": 0.4, "share_of_its_oxygens_on_Hf": 0.55}}, "Si_O_Si_bridges": 42, "oxygens_on_one_Si": 12, "O_O_bonds": 0}, "structure_from_the_learned_potentials": {"cell_angstrom": [10.5, 10.5, 29.0], "elements": "O O O Si O Si O Si O O O Si Si O Si O Si O O Si O O O Si Si O O O Si Si O Si O Si O Si O Si O Si O O Si O Si O O O O Si O O O O O O O O O O Si O Si O Si O O O O O Si O O O O O Hf O Hf Hf Hf Hf O O O O Hf O O Hf O O Hf O O Hf O O Hf O O O Hf O O O O Hf O Hf Hf O O O Hf O Hf O Hf O Hf O O Hf O O O O O O O O O O Hf Hf O Hf O Hf O O Hf O O O Sc O Ba Sc Sc O O O Ba O O O Sc Sc Sc O O", "tags": "0001011001011100000101101101110001101010100110110100101011000011010100011111211122112121222222122211211121212212221112121112222121121121221221121111111111111111111", "positions_angstrom": [[5.747, 2.725, 7.642], [1.735, 3.892, 5.674], [0.318, 4.396, 7.82], [6.216, 3.137, 9.131], [6.294, 5.914, 7.502], [3.63, 4.384, 10.555], [3.884, 5.561, 11.592], [0.259, 4.372, 6.193], [9.318, 0.576, 5.412], [3.777, 4.497, 18.675], [5.131, 6.697, 5.406], [9.856, 8.682, 11.394], [1.044, 4.96, 9.174], [0.559, 1.991, 12.059], [8.843, 1.992, 6.072], [10.344, 5.91, 5.789], [7.461, 5.685, 8.604], [9.013, 8.357, 6.052], [1.593, 8.544, 7.776], [6.779, 7.899, 10.761], [6.5, 4.325, 5.451], [5.644, 8.808, 9.863], [9.898, 10.12, 12.229], [5.953, 2.95, 6.053], [1.442, 8.088, 9.306], [8.29, 8.551, 10.909], [3.918, 0.04, 8.639], [0.41, 4.153, 10.449], [0.506, 6.118, 16.448], [4.274, 8.903, 8.994], [9.634, 3.344, 5.582], [9.035, 6.769, 6.254], [1.346, 0.962, 8.444], [1.19, 3.463, 11.713], [2.642, 4.75, 9.302], [6.416, 5.857, 5.873], [0.371, 8.968, 10.121], [2.049, 9.017, 6.293], [6.672, 1.923, 10.076], [10.226, 0.905, 8.475], [7.058, 6.519, 9.921], [4.352, 7.884, 7.745], [3.193, 3.701, 6.402], [0.905, 6.569, 9.334], [5.664, 3.334, 14.053], [0.735, 9.336, 5.436], [2.963, 8.436, 9.905], [6.121, 4.908, 14.201], [9.304, 1.963, 7.641], [6.805, 1.715, 11.689], [8.743, 6.346, 7.826], [9.842, 10.011, 7.748], [3.157, 5.71, 14.339], [4.4, 3.028, 5.488], [6.161, 0.318, 12.075], [3.531, 5.275, 6.883], [4.987, 3.857, 9.873], [3.192, 8.103, 13.236], [7.236, 1.981, 5.737], [2.794, 10.474, 6.401], [9.833, 9.723, 6.148], [7.792, 6.409, 5.298], [9.766, 1.111, 11.592], [8.394, 1.763, 12.139], [3.943, 6.858, 6.509], [9.737, 1.043, 9.99], [7.516, 4.09, 8.921], [0.03, 7.527, 12.248], [2.828, 7.73, 5.695], [3.059, 2.506, 7.524], [2.815, 0.906, 7.753], [6.138, 7.654, 12.205], [9.152, 2.757, 20.091], [5.15, 4.949, 16.634], [7.452, 2.678, 18.075], [0.565, 7.294, 17.626], [0.432, 5.524, 23.271], [9.827, 5.068, 16.785], [9.062, 3.968, 18.287], [4.115, 1.395, 15.821], [2.183, 8.188, 22.166], [7.431, 5.524, 23.271], [2.818, 10.355, 16.375], [5.208, 7.356, 15.201], [7.433, 6.776, 21.688], [5.842, 8.054, 20.052], [9.182, 8.187, 22.169], [5.66, 2.654, 20.079], [7.43, 4.052, 21.884], [5.679, 2.937, 22.173], [0.431, 9.303, 21.884], [9.18, 4.376, 23.698], [7.433, 0.272, 23.277], [7.43, 1.526, 21.696], [2.416, 2.608, 16.174], [0.432, 0.271, 23.278], [5.686, 9.625, 23.699], [2.182, 4.374, 23.701], [0.289, 6.768, 19.611], [2.282, 2.222, 19.765], [7.434, 9.305, 21.88], [5.715, 5.498, 19.736], [7.403, 6.732, 19.448], [9.033, 0.234, 19.442], [5.676, 1.568, 23.65], [4.027, 3.062, 14.203], [2.18, 6.816, 23.639], [2.204, 9.004, 17.772], [5.681, 6.819, 23.641], [3.93, 5.524, 23.269], [5.74, 3.984, 18.356], [3.928, 4.051, 21.881], [9.18, 9.623, 23.702], [9.183, 1.566, 23.65], [5.492, 9.0, 18.201], [9.11, 7.899, 20.053], [2.189, 3.473, 18.019], [2.179, 1.564, 23.652], [7.524, 1.389, 19.633], [5.679, 4.378, 23.695], [4.157, 1.21, 19.572], [7.381, 5.183, 17.816], [0.948, 10.267, 18.531], [2.179, 2.934, 22.176], [0.431, 6.776, 21.686], [3.932, 6.777, 21.686], [2.184, 9.622, 23.697], [6.112, 2.191, 15.145], [9.184, 6.817, 23.643], [5.377, 10.027, 16.436], [3.664, 9.902, 18.902], [0.431, 1.524, 21.694], [1.663, 5.252, 19.386], [4.345, 2.19, 17.825], [9.18, 2.936, 22.175], [3.628, 6.241, 19.67], [3.928, 1.525, 21.694], [5.684, 8.188, 22.167], [2.118, 7.808, 19.98], [3.934, 0.271, 23.277], [3.936, 9.304, 21.883], [0.256, 2.746, 18.112], [0.227, 1.25, 19.537], [0.432, 4.051, 21.884], [1.876, 5.124, 16.574], [1.167, 4.4, 13.02], [2.324, 3.973, 14.666], [0.365, 6.618, 14.941], [3.589, 0.106, 11.807], [6.617, 6.034, 16.015], [1.526, 6.808, 13.385], [5.999, 0.176, 19.246], [9.194, 5.441, 19.592], [2.482, 7.887, 16.025], [6.946, 10.196, 14.351], [3.972, 7.421, 18.062], [6.944, 7.685, 17.643], [4.189, 0.256, 14.144], [4.725, 6.546, 13.159], [3.648, 6.294, 16.242], [3.781, 9.011, 15.033], [6.097, 2.924, 12.514], [2.76, 3.14, 11.277]]}, "structure_after_r2SCAN": {"cell_angstrom": [10.5, 10.5, 29.0], "elements": "O O O Si O Si O Si O O O Si Si O Si O Si O O Si O O O Si Si O O O Si Si O Si O Si O Si O Si O Si O O Si O Si O O O O Si O O O O O O O O O O Si O Si O Si O O O O O Si O O O O O Hf O Hf Hf Hf Hf O O O O Hf O O Hf O O Hf O O Hf O O Hf O O O Hf O O O O Hf O Hf Hf O O O Hf O Hf O Hf O Hf O O Hf O O O O O O O O O O Hf Hf O Hf O Hf O O Hf O O O Sc O Ba Sc Sc O O O Ba O O O Sc Sc Sc O O", "tags": "0001011001011100000101101101110001101010100110110100101011000011010100011111211122112121222222122211211121212212221112121112222121121121221221121111111111111111111", "positions_angstrom": [[5.747, 2.725, 7.642], [1.735, 3.892, 5.674], [0.318, 4.396, 7.82], [6.193, 3.164, 9.138], [6.294, 5.914, 7.502], [3.61, 4.449, 10.51], [3.879, 5.622, 11.537], [0.259, 4.372, 6.193], [9.318, 0.576, 5.412], [3.367, 4.492, 18.726], [5.131, 6.697, 5.406], [9.788, 8.744, 11.386], [1.019, 4.989, 9.17], [0.658, 1.812, 11.793], [8.843, 1.992, 6.072], [10.344, 5.91, 5.789], [7.461, 5.685, 8.604], [9.013, 8.357, 6.052], [1.593, 8.544, 7.776], [6.748, 7.895, 10.744], [6.5, 4.325, 5.451], [5.626, 8.834, 9.859], [9.716, 10.181, 12.21], [5.953, 2.95, 6.053], [1.412, 8.107, 9.319], [8.258, 8.532, 10.848], [3.918, 0.04, 8.639], [0.408, 4.13, 10.411], [0.16, 6.207, 16.415], [4.253, 8.898, 8.993], [9.634, 3.344, 5.582], [9.035, 6.769, 6.254], [1.346, 0.962, 8.444], [1.174, 3.356, 11.629], [2.621, 4.818, 9.268], [6.416, 5.857, 5.873], [0.346, 9.002, 10.133], [2.049, 9.017, 6.293], [6.56, 1.972, 10.159], [10.226, 0.905, 8.475], [7.02, 6.512, 9.909], [4.352, 7.884, 7.745], [3.193, 3.701, 6.402], [0.842, 6.596, 9.341], [5.433, 3.49, 14.058], [0.735, 9.336, 5.436], [2.943, 8.436, 9.901], [5.863, 5.057, 14.202], [9.304, 1.963, 7.641], [6.835, 1.822, 11.766], [8.743, 6.346, 7.826], [9.842, 10.011, 7.748], [2.799, 5.947, 14.161], [4.4, 3.028, 5.488], [6.326, 0.402, 12.251], [3.531, 5.275, 6.883], [4.965, 3.934, 9.814], [3.201, 8.403, 13.149], [7.236, 1.981, 5.737], [2.794, 10.474, 6.401], [9.833, 9.723, 6.148], [7.792, 6.409, 5.298], [9.71, 1.14, 11.52], [8.45, 1.993, 12.078], [3.943, 6.858, 6.509], [9.596, 0.995, 9.932], [7.516, 4.09, 8.921], [-0.001, 7.692, 12.331], [2.828, 7.73, 5.695], [3.059, 2.506, 7.524], [2.815, 0.906, 7.753], [6.069, 7.658, 12.166], [8.743, 2.724, 20.019], [4.71, 5.084, 16.62], [7.057, 2.667, 18.01], [0.296, 7.427, 17.546], [0.002, 5.448, 23.195], [9.542, 5.147, 16.874], [8.669, 3.975, 18.257], [3.778, 1.64, 15.75], [1.753, 8.113, 22.09], [7.001, 5.449, 23.195], [2.556, 10.519, 16.211], [4.92, 7.436, 15.177], [7.003, 6.701, 21.611], [5.246, 7.914, 19.972], [8.751, 8.112, 22.093], [5.252, 2.639, 20.002], [7.0, 3.977, 21.807], [5.248, 2.861, 22.097], [0.001, 9.227, 21.807], [8.75, 4.301, 23.622], [7.003, 0.196, 23.201], [6.999, 1.45, 21.619], [2.1, 2.798, 16.119], [0.002, 0.196, 23.201], [5.256, 9.549, 23.622], [1.751, 4.299, 23.625], [-0.088, 6.805, 19.524], [1.862, 2.238, 19.668], [7.004, 9.23, 21.804], [5.351, 5.452, 19.646], [7.022, 6.678, 19.383], [8.618, 0.254, 19.202], [5.246, 1.493, 23.573], [3.794, 3.241, 14.152], [1.75, 6.741, 23.563], [1.832, 9.135, 17.519], [5.251, 6.744, 23.565], [3.5, 5.449, 23.193], [5.326, 3.965, 18.244], [3.498, 3.976, 21.805], [8.749, 9.548, 23.625], [8.753, 1.491, 23.573], [5.093, 9.021, 18.173], [8.69, 7.89, 19.965], [1.709, 3.641, 17.979], [1.749, 1.489, 23.576], [7.104, 1.374, 19.553], [5.249, 4.303, 23.619], [3.733, 1.242, 19.483], [7.009, 5.163, 17.73], [0.562, 10.323, 18.337], [1.749, 2.858, 22.1], [0.001, 6.7, 21.61], [3.502, 6.701, 21.61], [1.754, 9.547, 23.62], [5.832, 2.466, 15.282], [8.754, 6.742, 23.567], [5.148, 10.037, 16.435], [3.243, 9.953, 18.755], [0.001, 1.449, 21.618], [1.142, 5.246, 19.198], [4.08, 2.198, 17.745], [8.749, 2.861, 22.099], [3.364, 6.335, 19.56], [3.498, 1.45, 21.618], [5.254, 8.113, 22.091], [1.74, 7.756, 19.961], [3.504, 0.196, 23.2], [3.506, 9.229, 21.806], [-0.163, 2.732, 18.013], [-0.184, 1.248, 19.421], [0.001, 3.976, 21.808], [1.577, 5.29, 16.488], [0.904, 4.055, 13.027], [2.041, 4.148, 14.58], [-0.043, 6.695, 14.928], [3.742, 0.198, 11.736], [6.261, 6.111, 15.994], [1.389, 7.42, 13.734], [5.576, 0.123, 19.299], [8.776, 5.441, 19.57], [2.124, 8.102, 15.654], [6.948, 10.679, 14.675], [3.492, 7.53, 17.884], [6.549, 7.682, 17.642], [4.151, 0.478, 14.132], [4.535, 6.717, 13.058], [3.314, 6.456, 16.076], [3.732, 9.236, 14.969], [6.046, 2.978, 12.618], [2.775, 3.194, 11.236]]}, "run_times": ["melt and quench of 2 cells with the learned potential PET-MAD, 64 runs (163 atoms): 2,089 to 5,390 s each on 4 vCPUs (AMD EPYC, Intel Xeon).", "r²SCAN relaxation, 128 runs (163 atoms): 116 to 1,160 s each on 16 vCPUs (AMD EPYC, Intel Xeon).", "HSE06 single point, 4 runs (163 atoms): 442 to 1,558 s each on 16 vCPUs (AMD EPYC, Intel Xeon)."]}